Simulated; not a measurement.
{"series": "Wet etching by HF, with 3 further water molecules: M(NH₂)₃–NHM(NH₂)₃", "what_changes": "the element M", "about": "These values are gathered from the members' own records, and the series may have further members that aren't given here. A pair of members is compared in the methods that have both. The methods disagree on it if two put it in opposite orders, each by more than any stated margin, and it's otherwise too close to tell if one is within that margin. Signs are counted likewise. A percentage is null where the mean size is within the margin. Agreement between methods doesn't show that they're right.", "quantities": [{"quantity": "the free-energy barrier at 25 °C, in kJ/mol, as the largest rise from the separate reactants, their complex or an intermediate", "methods_and_checks": ["Each cluster is a free molecule, whose name gives the bond that breaks after a dash, or as atoms 1 and 2 of its SMILES, and one step's rate isn't a film's etch rate. The functionals' values are def2-TZVPD single points by PySCF 2.15.1, in SMD water unless another continuum is named, on B3LYP-D4's structures, which a learned potential proposed, and with B3LYP-D4's vibrations. Any CCSD(T) is Psi4 1.11's DLPNO, with MP2's correction to the basis limit and ωB97M-V's solvation. The separate reactants are the cluster alone, and the etchant with its waters, each at 1 mol/L but for water, which is pure. Every method's barrier is along the path whose top is the lowest found by ωB97M-V, though it may start from a minimum beside that path, and every method's highest free energy is on that same path, which needn't be the lowest by the other methods. These calculations missed their check against measurements. ωB97M-V's barriers are 13 kJ/mol (17%) off on average for molecules in water, and order 49 of 53 clearly different pairs rightly, but its differences are about as far off as the measured ones are large. Against films' etch rates it's 27 kJ/mol (30%) off for Si, Ge and their compounds, and 44 (54%) too low for metals' oxides. It orders only 24 of 35 clear pairs of films rightly, and wrongly makes nitride faster than silica in dilute HF, and Ge slower than Si in H₂O₂.", {"for": ["Ti(NH₂)₃–NHTi(NH₂)₃", "Hf(NH₂)₃–NHHf(NH₂)₃"], "about": "A metal starts with at most four neighbours here, fewer than it has in many solids, and so may react far more easily than its film. Its levels include its uptake of water, which is taken to be fast, so they aren't like for like with a nonmetal's. It can take up only the case's own few waters, which it shares with any second metal, so it may still have too few."}]}, {"quantity": "the path's highest free energy above the separate reactants at 25 °C, in kJ/mol", "methods_and_checks": ["Each cluster is a free molecule, whose name gives the bond that breaks after a dash, or as atoms 1 and 2 of its SMILES, and one step's rate isn't a film's etch rate. The functionals' values are def2-TZVPD single points by PySCF 2.15.1, in SMD water unless another continuum is named, on B3LYP-D4's structures, which a learned potential proposed, and with B3LYP-D4's vibrations. Any CCSD(T) is Psi4 1.11's DLPNO, with MP2's correction to the basis limit and ωB97M-V's solvation. The separate reactants are the cluster alone, and the etchant with its waters, each at 1 mol/L but for water, which is pure. Every method's barrier is along the path whose top is the lowest found by ωB97M-V, though it may start from a minimum beside that path, and every method's highest free energy is on that same path, which needn't be the lowest by the other methods. These calculations missed their check against measurements. ωB97M-V's barriers are 13 kJ/mol (17%) off on average for molecules in water, and order 49 of 53 clearly different pairs rightly, but its differences are about as far off as the measured ones are large. Against films' etch rates it's 27 kJ/mol (30%) off for Si, Ge and their compounds, and 44 (54%) too low for metals' oxides. It orders only 24 of 35 clear pairs of films rightly, and wrongly makes nitride faster than silica in dilute HF, and Ge slower than Si in H₂O₂.", {"for": ["Ti(NH₂)₃–NHTi(NH₂)₃", "Hf(NH₂)₃–NHHf(NH₂)₃"], "about": "A metal starts with at most four neighbours here, fewer than it has in many solids, and so may react far more easily than its film. Its levels include its uptake of water, which is taken to be fast, so they aren't like for like with a nonmetal's. It can take up only the case's own few waters, which it shares with any second metal, so it may still have too few."}], "members": [{"member": "Si(NH₂)₃–NHSi(NH₂)₃", "ωB97M-V": 16.9, "PBE0-D3(BJ)": 14.1, "r²SCAN-D4": 10.9, "LC-ωPBE-D3(BJ)": 15.9, "ωB97M-V in C-PCM": 25.6}, {"member": "Ti(NH₂)₃–NHTi(NH₂)₃", "ωB97M-V": -381.5, "PBE0-D3(BJ)": -358.2, "r²SCAN-D4": -377.3, "LC-ωPBE-D3(BJ)": -413.1, "ωB97M-V in C-PCM": -352.1}, {"member": "Hf(NH₂)₃–NHHf(NH₂)₃", "ωB97M-V": -363.1, "PBE0-D3(BJ)": -348.5, "r²SCAN-D4": -370.4, "LC-ωPBE-D3(BJ)": -386.3, "ωB97M-V in C-PCM": -331.6}], "agreement": {"margin": 4.0, "all methods": {"on_each_member's_sign": {"agree": 3, "disagree": 0}, "on_each_pair's_order": {"agree": 3, "disagree": 0}}, "PBE0-D3(BJ) against ωB97M-V": {"on_each_member's_sign": {"agree": 3, "disagree": 0}, "on_each_pair's_order": {"agree": 3, "disagree": 0}, "mean_difference": 11.7, "mean_absolute_difference_as_percent_of_the_mean_size": 5.3, "mean_absolute_difference_in_changes_between_members_as_percent_of_their_mean_size": 6.6}, "r²SCAN-D4 against ωB97M-V": {"on_each_member's_sign": {"agree": 3, "disagree": 0}, "on_each_pair's_order": {"agree": 3, "disagree": 0}, "mean_difference": -3.03, "mean_absolute_difference_as_percent_of_the_mean_size": 2.3, "mean_absolute_difference_in_changes_between_members_as_percent_of_their_mean_size": 2.9}, "LC-ωPBE-D3(BJ) against ωB97M-V": {"on_each_member's_sign": {"agree": 3, "disagree": 0}, "on_each_pair's_order": {"agree": 3, "disagree": 0}, "mean_difference": -18.6, "mean_absolute_difference_as_percent_of_the_mean_size": 7.3, "mean_absolute_difference_in_changes_between_members_as_percent_of_their_mean_size": 7.7}, "ωB97M-V in C-PCM against ωB97M-V": {"on_each_member's_sign": {"agree": 3, "disagree": 0}, "on_each_pair's_order": {"agree": 3, "disagree": 0}, "mean_difference": 23.2, "mean_absolute_difference_as_percent_of_the_mean_size": 9.1, "mean_absolute_difference_in_changes_between_members_as_percent_of_their_mean_size": 5.7}}}, {"quantity": "the free energy of the whole reaction with the neutral reagent, between separate molecules with no explicit water at 25 °C, in kJ/mol", "methods_and_checks": ["Each cluster is a free molecule, whose name gives the bond that breaks after a dash, or as atoms 1 and 2 of its SMILES, and one step's rate isn't a film's etch rate. The functionals' values are def2-TZVPD single points by PySCF 2.15.1, in SMD water unless another continuum is named, on B3LYP-D4's structures, which a learned potential proposed, and with B3LYP-D4's vibrations. Any CCSD(T) is Psi4 1.11's DLPNO, with MP2's correction to the basis limit and ωB97M-V's solvation. The separate reactants are the cluster alone, and the etchant with its waters, each at 1 mol/L but for water, which is pure.", "Against eight measured equilibria, ωB97M-V's net reactions are 28 kJ/mol (109%) too favourable for the four in which HF replaces a borate's OH, and 6 (47%) off on average for the rest.", "Against the NBS tables (Wagman et al., J. Phys. Chem. Ref. Data 11, Suppl. 2, 1982), ωB97M-V in SMD hydrates a lone HF 14 kJ/mol (43%) too weakly, and a water 4 kJ/mol (16%) too strongly, which by itself makes the side with HF too high."], "members": [{"member": "Si(NH₂)₃–NHSi(NH₂)₃", "ωB97M-V": -89.8, "PBE0-D3(BJ)": -84.8, "r²SCAN-D4": -93.2, "LC-ωPBE-D3(BJ)": -85.2, "CCSD(T)": -87.9, "ωB97M-V in C-PCM": -91.3}, {"member": "Ti(NH₂)₃–NHTi(NH₂)₃", "note": "The form of [NH2][Ti]([NH2])([NH2])[NH][Ti]([NH2])([NH2])[NH2] that is used has N(Ti)(Ti) and NH₃(Ti) in place of the named form's NH(Ti)(Ti) and NH₂(Ti), since none was found that is clearly lower by ωB97M-V.", "ωB97M-V": -100.0, "PBE0-D3(BJ)": -91.4, "r²SCAN-D4": -94.9, "LC-ωPBE-D3(BJ)": -103.6, "CCSD(T)": -54.6, "ωB97M-V in C-PCM": -99.6}, {"member": "Hf(NH₂)₃–NHHf(NH₂)₃", "ωB97M-V": -117.2, "PBE0-D3(BJ)": -113.2, "r²SCAN-D4": -119.0, "LC-ωPBE-D3(BJ)": -120.9, "CCSD(T)": -110.4, "ωB97M-V in C-PCM": -110.5}], "agreement": {"margin": 4.0, "all methods": {"on_each_member's_sign": {"agree": 3, "disagree": 0}, "on_each_pair's_order": {"agree": 2, "disagree": 1}}, "PBE0-D3(BJ) against ωB97M-V": {"on_each_member's_sign": {"agree": 3, "disagree": 0}, "on_each_pair's_order": {"agree": 3, "disagree": 0}, "mean_difference": 5.87, "mean_absolute_difference_as_percent_of_the_mean_size": 5.7, "mean_absolute_difference_in_changes_between_members_as_percent_of_their_mean_size": 16.8}, "r²SCAN-D4 against ωB97M-V": {"on_each_member's_sign": {"agree": 3, "disagree": 0}, "on_each_pair's_order": {"agree": 2, "disagree": 0, "too_close_to_tell": 1}, "mean_difference": -0.0333, "mean_absolute_difference_as_percent_of_the_mean_size": 3.4, "mean_absolute_difference_in_changes_between_members_as_percent_of_their_mean_size": 31.0}, "LC-ωPBE-D3(BJ) against ωB97M-V": {"on_each_member's_sign": {"agree": 3, "disagree": 0}, "on_each_pair's_order": {"agree": 3, "disagree": 0}, "mean_difference": -0.9, "mean_absolute_difference_as_percent_of_the_mean_size": 3.9, "mean_absolute_difference_in_changes_between_members_as_percent_of_their_mean_size": 30.3}, "CCSD(T) against ωB97M-V": {"on_each_member's_sign": {"agree": 3, "disagree": 0}, "on_each_pair's_order": {"agree": 2, "disagree": 1}, "mean_difference": 18.0, "mean_absolute_difference_as_percent_of_the_mean_size": 17.6, "mean_absolute_difference_in_changes_between_members_as_percent_of_their_mean_size": 158.8}, "ωB97M-V in C-PCM against ωB97M-V": {"on_each_member's_sign": {"agree": 3, "disagree": 0}, "on_each_pair's_order": {"agree": 3, "disagree": 0}, "mean_difference": 1.87, "mean_absolute_difference_as_percent_of_the_mean_size": 2.8, "mean_absolute_difference_in_changes_between_members_as_percent_of_their_mean_size": 29.9}}}]}